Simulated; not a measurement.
{"formula": "Ag2SiTe2Se", "space_group": "Cmc2_1", "property": "electronic permittivity and Born charges", "method": {"name": "HSE06 perturbation theory, with the ions held, on the structure from r²SCAN+rVV10", "program": "dft", "known_error": "In our tests of HSE06 on 19 crystals without moments, the electronic permittivity was typically 2% from the measured one, and at worst 35% too low."}, "notes": ["The indices and the reflectance, at normal incidence, hold well below the gap and above the vibrations, and the polarisability is by Clausius and Mossotti's relation. A single permittivity is a mean over directions, and the single index and the reflectance follow from the mean electronic permittivity. The principal indices are listed lowest first, and the birefringence is their spread.", "Tensors have x along a and y in the plane of a and b, and a Born tensor is that of the atom at its site's listed position, with a row for each direction of the field.", "The structure's stability wasn't tested in HSE06.", "The values leave out spin–orbit coupling.", "The remaining notes are on the crystal's structure and ground state.", "r²SCAN+rVV10 puts Cu's and Ag's filled d levels too high, so such a compound's gap is typically 0.6 to 1.1 eV too narrow, and can close."], "caution": "Some of these results are doubtful; see the notes after them.", "values": {"electronic_permittivity": 8.48, "refractive_index": 2.91, "principal_refractive_indices": [2.807, 2.932, 2.993], "birefringence": 0.186, "reflectance_below_the_gap": 0.239, "electronic_polarisability_Å3_per_formula_unit": 28.5, "electronic_permittivity_tensor": [[8.6, 0, 0], [0, 7.88, 0], [0, 0, 8.96]], "born_charges_e": [{"site": "Ag", "mean": 1.1, "tensor": [[1.17, 0.04, -0.07], [0.08, 1.06, 0.01], [-0.1, 0.09, 1.08]]}, {"site": "Si", "mean": 2.81, "tensor": [[2.79, 0, 0], [0, 2.58, 0.61], [0, -0.49, 3.07]]}, {"site": "Te", "mean": -1.48, "tensor": [[-2.07, 0.36, 0.3], [0.43, -1.22, -0.21], [0.17, -0.05, -1.15]]}, {"site": "Se", "mean": -2.06, "tensor": [[-0.99, 0, 0], [0, -2.26, -1.13], [0, -1.01, -2.92]]}]}, "structure": {"cell": {"a": 13.035, "b": 7.463, "c": 6.873}, "sites": [["Ag", "8b", 0.1475, 0.1585, 0], ["Si", "4a", 0, 0.355, 0.4885], ["Te", "8b", 0.1591, 0.1973, 0.3965], ["Se", "4a", 0, 0.3593, 0.8442]], "relaxed_in": "r²SCAN+rVV10", "starting_structure": "a calculated one from the Alexandria database"}, "ground_state": {"method": "r²SCAN+rVV10", "program": "dft", "energy_above_hull_meV_per_atom": 69, "magnetic_order": "none"}, "notes_on_the_results": {"notes": ["The DFT code puts the error of ε∞ from its k-points at 0.26, or 3.1% of its mean, which is within the 5% that we allow.", "Where the gap without exact exchange is narrow or closed, as it is here, HSE06's electronic permittivity can be far off."]}, "run_times": {"this_property": ["HSE06 single point (12 atoms, 36 k-points): 39 s on 16 vCPUs (AMD EPYC).", "HSE06 DFPT permittivity and Born charges with their ground state (12 atoms, 36 k-points, 8×8×8 k-mesh for the field's response in a reduced basis, 2×2×2 k-mesh for the exact exchange in that response): 29 min on 32 vCPUs (Intel Xeon).", "Together these used 16 vCPU-hours."]}}